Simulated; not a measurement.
{"formula": "Ta2Ru5As", "space_group": "Pbam", "property": "optical response and colour of a metal", "method": {"name": "r²SCAN", "program": "dft", "known_error": "In our tests on 21 metals, its reflectance near 633 nm missed the measured one by 4 percentage points in the median, but by 19 to 28 in copper, TiN and AuAl₂, and in an earlier test by 38 in VN."}, "notes": ["The spectrum is that of independent particles, without local fields or spin–orbit coupling. The free electrons' damping isn't calculated, but taken as 0.1 eV. The transitions between bands are smeared by 0.1 eV, and their lifetimes, which would smooth peaks and dips, are left out.", "A reflectance is a flat surface's at normal incidence, and the colour is that of its mirror reflection in daylight. They and ε are means over polarisations. The film is free-standing and has that mean ε, and the sunlight is AM1.5G. The sphere is far smaller than the wavelength, and a value for a range is a mean over photon energy.", "The lowest plasmon is taken as the first energy at which ε₁ rises through zero with an ε₂ under 2, or under 5 if that zero is sharp."], "values": {"unscreened_plasma_energy_of_free_electrons_eV": 2.57, "least_unscreened_plasma_energy_over_polarisations_eV": 2.2, "polarisation_of_plasmon_and_onset": "along c", "lowest_plasmon_eV": null, "interband_onset_eV": null, "reflectance_percent": {"450 nm": 57, "550 nm": 54, "633 nm": 54, "650 nm": 54}, "permittivity_at_633_nm": {"ε1": 18, "ε2": 27}, "interband_ε2": {"0.5 eV": 36, "0.75 eV": 54, "1 eV": 30, "1.25 eV": 24, "1.5 eV": 32, "2 eV": 27, "3 eV": 37, "5 eV": 17}, "colour_CIELAB": {"L*": 79, "a*": 1, "b*": -3, "C*": 3}, "sunlight_absorbed_by_an_opaque_piece_percent": 43, "daylight_through_a_10_nm_film_percent": 14, "width_of_hyperbolic_range_eV": 0.0, "absorption_of_a_small_sphere_in_water_um2_per_um3": {"400 to 700 nm": 5.9, "700 to 1350 nm": 3.0}, "mean_interband_ε2_from_800_to_2500_nm": 36}, "structure": {"cell": {"a": 5.421, "b": 10.609, "c": 4.046}, "sites": [["Ta", "4g", 0.1631, 0.1434, 0], ["Ru", "2b", 0, 0, 0.5], ["Ru", "4g", 0.1775, 0.3942, 0], ["Ru", "4h", 0.0825, 0.7492, 0.5], ["As", "2d", 0, 0.5, 0.5]], "relaxed_in": "r²SCAN", "starting_structure": "a guess, made by putting other elements into another crystal's structure, and relaxing or resizing it with learned potentials"}, "ground_state": {"method": "r²SCAN", "program": "dft", "energy_above_hull_meV_per_atom": 0, "magnetic_order": "none"}, "notes_on_the_results": {"notes": ["The free electrons' plasma energy is 2.57 eV (2.6 along a, 2.2 along b and 2.8 along c). The plasmon is given for light polarised along c, where the crystal conducts best. That polarisation's ε₁ first rises through zero at 0.36 eV, but with an ε₂ of 31 that is too damped to count as a plasmon. That polarisation has no plasmon up to 24 eV.", "Up to 8 eV, the mean ε₂ of the transitions between bands has local peaks of 55 at 0.7 eV, 32 at 1.5 eV and 36 at 3.0 eV. For light polarised along c, the ε₂ of the transitions between bands is already over 1 at 0.3 eV, the lowest energy that is looked at, so no onset is given.", "The absorption of a small sphere of it in water has no strong, clear peak between 0.5 and 5 eV, but rises to 29 μm² per μm³ by 5 eV. The sphere's plasmon needs ε₁ near −3.5 and a small ε₂.", "From 3.37 eV to 3.65 eV, ε₁ is negative for one polarisation and positive for another, and that is the widest of several such stretches. But to count as hyperbolic it has to be larger in size than ε₂ in both, and no such range is 0.05 eV wide. Within that stretch it comes nearest at 3.55 eV, where ε is −0.92 + 27i along a, 3.1 + 32i along b and −3.2 + 33i along c."]}, "run_times": {"this_property": ["r²SCAN single point with independent-particle optics (16 atoms, 252 k-points, 126-point k-mesh for the optics, 264 bands, k·p interpolation between the k-points): 4.6 min on 4 vCPUs (AMD EPYC)."]}}